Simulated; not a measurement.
{"formula": "ScCl3", "space_group": "R-3", "property": "relaxed structure and ground state", "method": {"name": "PBE", "program": "dft", "in_general": "The crystal is relaxed with density functional theory in a plane-wave PAW code, using PBE, a GGA functional, with spin. DFT starts from a learned potential's guess (PET-MAD or PET-OMat) where that lies near the starting structure, and from the starting structure too where the guess goes far. A few collinear magnetic orders are tried wherever a moment survives, and the relaxation keeps the starting symmetry unless such an order lowers it. All this is at 0 K, for perfectly ordered crystals, without zero-point energy, spin–orbit coupling, a Hubbard U or long-range dispersion forces."}, "values": {"volume_Å3_per_atom": 31.0, "density_g_per_cm3": 2.03, "formation_energy_eV_per_atom": -2.18, "band_gap_eV": 3.91, "least_direct_gap_eV": 3.92, "magnetic_order": "none"}, "structure": {"cell": {"a": 6.489, "c": 20.397}, "sites": [["Sc", "6c", 0, 0, 0.1667], ["Cl", "18f", 0, 0.3685, 0.57]], "relaxed_in": "PBE", "starting_structure": "a measured one from the Crystallography Open Database", "before_relaxation": {"space_group": "R-3", "cell": {"a": 6.378, "c": 17.79}, "sites": [["Sc", "6c", 0, 0, 0.1667], ["Cl", "18f", 0.001, 0.3457, 0.5791]]}}, "measured": ["Measured at 293 K: a = 6.378 Å and c = 17.790 Å (Acta Chemica Scandinavica, 1994; COD 1558410). The relaxed volume is 18.7% larger. In the measured cell, the relaxed fractional coordinates put every atom within 0.22 Å of its measured place."], "notes_on_the_results": {"notes": ["Relaxed ScCl₃: space group R-3, 8 atoms in the primitive cell, 31.00 Å³ per atom, 2.03 g/cm³", "Neighbours: Sc has 6 Cl at 2.51 Å [ScCl₆ octahedron, angles 83 to 96°]. Cl has 2 Sc at 2.51 Å (97° apart). The shortest Sc–Sc distance is 3.75 Å.", "The strongest bonds, judged by their lengths, form layers, and the shortest contact between those is Cl–Cl at 4.45 Å.", "Formation energy: −2.180 eV per atom, from hcp Sc (space group P6_3/mmc) and Cl₂ molecules.", "Magnetism: no moments survive from a start with parallel spins.", "Band gap (PBE): 3.91 eV, indirect, from the zone-boundary point k = (0, 0.5, 1) to a point near k = (0.52, −0.24, 0.13). The least direct gap is 3.92 eV, at a point near k = (0.48, 0, 0.13). Here k is in the reciprocal axes of the conventional cell."]}, "run_times": {"this_calculation": ["PBE single point (8 atoms, 50 k-points, spin-polarised): 7 s on 4 vCPUs (AMD EPYC).", "PBE relaxation, 2 runs (8 atoms, 50 k-points): 5 s (2 steps) and 23 s (9 steps) on 4 vCPUs.", "PBE relaxation (8 atoms, 196 k-points, 2 steps): 3 s on 16 vCPUs (AMD EPYC).", "PBE single point with band energies, 3 runs (8 atoms, 50 k-points): from 4 s (bands at 15 k-points) to 8 s (bands at 65 k-points) on 4 vCPUs (AMD EPYC), summing to 18 s.", "Together these used 4.3 vCPU-minutes."]}}